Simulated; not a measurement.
{"formula": "LiEuBO3", "space_group": "C2/m", "property": "Bader charges", "method": {"name": "r²SCAN, with Bader's analysis of the density", "program": "our DFT code", "known_error": "In our tests on over 100 crystals, our DFT code's and VASP's mean charges of an element differed by 0.01 e in the median, and by about 0.3 e at most, in perchlorates, where our DFT code's match a calculation with all the electrons."}, "notes": ["A Bader charge is not an oxidation state: in a salt it's usually smaller, and in an alloy it also counts how the atoms share the space.", "Our own script averages the atoms' charges, and gives any maximum of the density on a bond between two like atoms of a non-metal or metalloid to those atoms.", "Electrons between the atoms, as in an electride, count as an atom's unless the density has a maximum there.", "The remaining notes are on the crystal's structure and ground state.", "r²SCAN can make the volume of a compound of divalent Eu 5% too small.", "r²SCAN can choose the wrong magnetic order in a metal."], "caution": "The crystal's structure or ground state is in some doubt; see the notes after the results.", "values": {"mean_charges_e": {"Li": 0.91, "Eu": 1.59, "B": 2.36, "O": -1.62}, "mean_basin_volumes_Å3": {"Li": 3.2, "Eu": 16.9, "B": 1.6, "O": 14.5}}, "structure": {"cell": {"a": 8.89, "b": 5.21, "c": 5.719, "beta": 99.64}, "sites": [["Li", "2a", 0, 0, 0], ["Li", "2c", 0, 0, 0.5], ["Eu", "4i", 0.3344, 0, 0.2613], ["B", "4i", 0.332, 0, 0.7492], ["O", "4i", 0.1956, 0, 0.8356], ["O", "8j", 0.0997, 0.2722, 0.2995]], "relaxed_in": "r²SCAN", "starting_structure": "a calculated one, made by putting other elements into a structure from the Materials Project or the Crystallography Open Database and relaxing it with the learned potential PET-OMat"}, "ground_state": {"method": "r²SCAN", "program": "our DFT code", "energy_above_hull_meV_per_atom": 39, "magnetic_order": "ferromagnetic", "kind_of_order_is_decided_in_this_method": false}, "notes_on_the_results": {"notes": ["The remaining notes are on the crystal's structure and ground state.", "The crystal lies 39 meV per atom above another structure of this formula, one built by analogy with a form of LiSrBO₃, in space group P2_1/c.", "Going by its formulas, the lowest mixture of competing phases holds more trivalent Eu than the crystal does. r²SCAN binds that ion too weakly, and so puts the crystal too low against that mixture.", "The magnetic order is undecided, since the lowest states are too close to rank with confidence.", "The gap depends on the order: in r²SCAN and on the same k-points, another state, with opposed spins and no net moment, has a gap of 0.25 eV.", "r²SCAN puts europium's filled 4f states too high, which often closes a gap, and then makes its magnetic order unreliable. In that functional the crystal's electrons nearly fill whole bands, so the real one may well be a semiconductor."]}, "run_times": {"this_property": ["Our DFT code, r²SCAN single point with Bader charges (12 atoms, 800 k-points, spin-polarised): 43 s on 16 vCPUs (Intel Xeon)."]}}